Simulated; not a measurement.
{"formula": "MgGaAl", "space_group": "Pnma", "property": "Bader charges", "method": {"name": "r²SCAN, with Bader's analysis of the density", "program": "our DFT code", "known_error": "In our tests on over 100 crystals, our DFT code's and VASP's mean charges of an element differed by 0.01 e in the median, and by about 0.3 e at most, in perchlorates, where our DFT code's match a calculation with all the electrons."}, "notes": ["A Bader charge is not an oxidation state: in a salt it's usually smaller, and in an alloy it also counts how the atoms share the space.", "Our own script averages the atoms' charges, and gives any maximum of the density on a bond between two like atoms of a non-metal or metalloid to those atoms.", "Electrons between the atoms, as in an electride, count as an atom's unless the density has a maximum there."], "structure": {"cell": {"a": 6.94, "b": 4.051, "c": 7.8}, "sites": [["Mg", "4c", 0.0338, 0.25, 0.1659], ["Ga", "4c", 0.2599, 0.25, 0.8704], ["Al", "4c", 0.1361, 0.25, 0.5578]], "relaxed_in": "r²SCAN", "starting_structure": "a calculated one from the Alexandria database"}, "values": {"mean_charges_e": {"Mg": 1.55, "Ga": -2.52, "Al": 0.96}, "mean_basin_volumes_Å3": {"Mg": 6.9, "Ga": 34.3, "Al": 13.6}}, "ground_state": {"method": "r²SCAN", "program": "our DFT code", "energy_above_hull_meV_per_atom": 0, "magnetic_order": "none"}, "run_times": {"this_property": ["Our DFT code, r²SCAN single point with Bader charges (12 atoms, 420 k-points): 13 s on 16 vCPUs (AMD EPYC)."]}}